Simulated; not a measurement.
{"formula": "Fe3Co", "space_group": "Cmcm", "property": "magnetocrystalline anisotropy and orbital moments", "method": {"name": "r²SCAN with spin–orbit coupling, in the projected form, by second variation, summed by tetrahedra, without the spins' canting", "program": "dft", "known_error": "On 20 ferromagnetic metals in our tests, given their measured structures and orders, it had the measured easy direction for 16 and the anisotropy constant within a factor of two for 10, but another order can reverse its sign. r²SCAN has no unique form for spins that can tilt. On 60 random magnets with small cells, in the DFT code but with smearing, older PAW data and coarser k-meshes, the spin–orbit part in its multicollinear form, which we trust less, differed from the projected form's by a median of 21%, and had the other sign for 6."}, "notes": ["The anisotropy is for 0 K, and includes the dipolar energy. We haven't tested the orbital moments against measurements.", "An element's sites are numbered as they come in the structure.", "The remaining notes are on the crystal's structure and ground state.", "r²SCAN puts the magnetic metals Cr, Fe and Co too low in energy beside many of their compounds, so one that has been made can seem unstable, most of all where that element is among its competing phases.", "r²SCAN can give a metal moments that are too large, or that the real one lacks, and can choose the wrong order."], "caution": "Some of these results are doubtful; see the notes after them.", "values": {"anisotropy_constant_MJ_per_m3": 0.017, "anisotropy_energy_meV_per_magnetic_atom": 0.0012, "easy_axis": "b", "hard_axis": "a", "direction_is_clear_of_the_k_point_error": false, "spin_magnetisation_T": 2.48, "orbital_moments_μB": {"spins along b": {"Fe1": 0.052, "Fe2": 0.05, "Co": 0.071}, "spins along c": {"Fe1": 0.051, "Fe2": 0.05, "Co": 0.071}}}, "measured": ["Measured on Fe3Co (phase not stated): saturation magnetisation 2.504 T (298 K)."], "structure": {"cell": {"a": 5.696, "b": 8.019, "c": 4.012}, "sites": [["Fe", "4c", 0, 0.1221, 0.25], ["Fe", "8g", 0.2477, 0.3746, 0.25], ["Co", "4c", 0, 0.6261, 0.25]], "relaxed_in": "r²SCAN", "starting_structure": "a calculated one from the Alexandria database"}, "ground_state": {"method": "r²SCAN", "program": "dft", "energy_above_hull_meV_per_atom": 6, "magnetic_order": "ferromagnetic"}, "notes_on_the_results": {"notes": ["Spin–orbit coupling is added to the collinear state by second variation. In r²SCAN the spin moments within atomic spheres are Fe1 2.67, Fe2 2.87, Co 1.92 μB. The magnetic atoms are taken to be those of Fe1, Fe2 and Co.", "The easiest direction comes out as b. Spins along c cost 0.0012 meV per magnetic atom more, and along a, the hardest, 0.0175. The barrier between the first two is K = 0.0167 MJ/m³, to within about 0.0218 from the k-points and how they are summed. K is too near its error, so which direction is easier isn't settled.", "In meV per magnetic atom, the energy along c less that along b is made of +0.0008 from spin–orbit coupling in second variation with smearing, +0.0003 from removing the smearing and +0.0001 from the dipolar fields between the atoms (without a sample's shape). Half the change in each element's spin–orbit energy is Fe +0.0021, Co −0.0013. That splits what two elements cause together equally between them, and would add up to the first part if second order were exact.", "Orbital moments are means over a site's atoms, projected on orthogonalised (Löwdin) atomic orbitals, in second variation, and positive where parallel to the atom's spin.", "The anisotropy field 2|K|/M would be 0.0170 T and the hardness 0.06, but no field, magnetic hardness or energy product is given as a value, since K's sign isn't settled.", "The dipolar part is summed over the spin density of the run without spin–orbit coupling. It leaves out each atom's field on itself, taking an atom to be all the points that lie nearest to it.", "In its projected form, r²SCAN sees the spin density only along the direction that is being tested, so a tilt of the spins away from that direction has no exchange field. Symmetry lets the spins cant when they lie along some of these directions. The projected form leaves out the energy of that canting, which can exceed the whole anisotropy, and reverse its sign.", "The finest k-mesh has 4,096 points. The directions' energies are summed on it by tetrahedra, which have no smearing but converge more slowly with the k-mesh. The density, the spin and orbital moments and the elements' shares have a Gaussian smearing of 0.1 eV. The PAW data and the cutoff, of 561 eV, are the defaults of the DFT code."]}, "run_times": {"this_property": ["r²SCAN single point (8 atoms, 512 k-points, spin-polarised): 46 s on 4 vCPUs (Intel Xeon).", "NumPy and SciPy, dipolar sum over the spin density: 5 s on 4 vCPUs (Intel Xeon).", "r²SCAN single point with force-theorem magnetic anisotropy, continued from the converged state (8 atoms, 512 k-points, 4,096-point k-mesh for the non-self-consistent bands, spin-polarised): 8.9 min on 4 vCPUs (Intel Xeon).", "Together these used 39 vCPU-minutes."]}}